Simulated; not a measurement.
{"formula": "PdTcF6", "space_group": "R-3", "property": "electric field gradients and quadrupole couplings", "method": {"name": "r²SCAN", "program": "dft", "known_error": "In our tests on 74 crystals, none a known magnet or with a U, 83 quadrupole couplings lay typically 10% from the measured ones, but small ones can be far off, and in four salts with nearly degenerate d orbitals Fe's Mössbauer splittings were mostly 1.6 to 3 times too large."}, "notes": ["The gradients are for atoms at rest. Vzz is the tensor's principal value of largest size. A coupling is the size of eQVzz/h, for the isotope's tabulated quadrupole moment Q (Stone, IAEA, INDC(NDS)-0833, 2021).", "The gradients are those of the magnetic state, whose order, uneven filling of the orbitals or slight distortion can give a site a gradient or an asymmetry that the structure's symmetry forbids. Where it makes a site's atoms differ, the largest is given. An NQR line leaves out the hyperfine field of that order, which would split it.", "The remaining notes are on the crystal's structure and ground state.", "r²SCAN can choose the wrong magnetic order, or give one to a crystal that really has none."], "caution": "The crystal's structure or ground state is in some doubt; see the notes after the results.", "structure": {"cell": {"a": 5.091, "c": 14.336}, "sites": [["Pd", "3a", 0, 0, 0], ["Tc", "3b", 0, 0, 0.5], ["F", "18f", -0.0226, 0.3356, 0.9118]], "relaxed_in": "r²SCAN", "starting_structure": "a calculated one from the Open Quantum Materials Database"}, "values": {"sites": {"Pd": {"Vzz_1e21_V_per_m2": null}, "Tc": {"Vzz_1e21_V_per_m2": -1.17, "asymmetry": 0.0, "Vzz_axis": "along c", "isotope": "99Tc", "quadrupole_coupling_size_MHz": 3.65, "highest_NQR_line_MHz": 0.609}, "F": {"Vzz_1e21_V_per_m2": 12.6, "asymmetry": 0.45}}}, "ground_state": {"method": "r²SCAN", "program": "dft", "energy_above_hull_meV_per_atom": 0, "magnetic_order": "ferrimagnetic"}, "notes_on_the_results": {"notes": ["In 10²¹ V/m², Vzz comes out as −0.22 (asymmetry 0.00) at Pd. That isn't given as a value, since it's what is left of large parts that cancel, on which our codes have disagreed.", "By Löwdin's projections, Tc's d orbitals hold 4.75 electrons, and dxy + dx²−y² − (dxz + dyz)/2 − dz² is 0.00, with z along the axis of Vzz. These counts move charge from anions to cations, so they compare only between sites with like neighbours, and to about 0.03 electron. A positive imbalance makes Vzz more positive, but uneven p orbitals, which aren't counted, often outweigh it.", "The remaining notes are on the crystal's structure and ground state.", "Without a U, the gap in r²SCAN of a compound with moments on an open d shell can be several times too narrow."]}, "run_times": {"this_property": ["r²SCAN single point with electric field gradients (8 atoms, 432 k-points, spin-polarised): 19 s on 4 vCPUs (AMD EPYC).", "r²SCAN single point (8 atoms, 432 k-points, spin-polarised): 41 s on 4 vCPUs (Intel Xeon).", "Together these used 4.0 vCPU-minutes."]}}